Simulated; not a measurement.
{"formula": "YCuPb", "space_group": "P6_3mc", "property": "electric field gradients and quadrupole couplings", "method": {"name": "r²SCAN", "program": "dft", "known_error": "In our tests on 74 crystals, 83 quadrupole couplings of various elements lay typically 10% from the measured ones, and within 25% four times in five, though small ones can be far off."}, "notes": ["The gradients are for atoms at rest. Vzz is the tensor's principal value of largest size. A coupling is the size of eQVzz/h, for the isotope's tabulated quadrupole moment Q (Stone, IAEA, INDC(NDS)-0833, 2021).", "Spin–orbit coupling is left out, which can move the gradients at and beside Pb. In our tests it moved some heavy elements' by next to nothing, and Bi's in Bi₂Se₃ by over half.", "We haven't compared a gradient at Pb with measurement, so the known error doesn't cover it.", "The remaining notes are on the crystal's structure and ground state.", "A real form can lie above another if it is made at high pressure or temperature. DFT can also misrank two forms, as r²SCAN puts rutile above anatase, and hcp Co above bcc."], "caution": "Some of these results are doubtful; see the notes after them.", "values": {"sites": {"Y": {"Vzz_1e21_V_per_m2": -1.37, "asymmetry": 0.0}, "Cu": {"Vzz_1e21_V_per_m2": 0.01}, "Pb": {"Vzz_1e21_V_per_m2": 15.7, "asymmetry": 0.0}}}, "structure": {"cell": {"a": 4.579, "c": 7.4}, "sites": [["Y", "2a", 0, 0, 0], ["Cu", "2b", "1/3", "2/3", 0.1717], ["Pb", "2b", "1/3", "2/3", 0.7702]], "relaxed_in": "r²SCAN", "starting_structure": "a calculated one from the Materials Project"}, "ground_state": {"method": "r²SCAN", "program": "dft", "energy_above_hull_meV_per_atom": 21, "magnetic_order": "none"}, "notes_on_the_results": {"notes": ["By Löwdin's projections, Cu's d orbitals hold 9.74 electrons, and dxy + dx²−y² − (dxz + dyz)/2 − dz² is −0.04, with z along the axis of Vzz. These counts move charge from anions to cations, so they compare only between sites with like neighbours, and to about 0.03 electron. A positive imbalance makes Vzz more positive, but uneven p orbitals, which aren't counted, often outweigh it.", "At Y and Pb, a coarser mesh of k-points may change the gradient by up to a quarter, or by 0.04 × 10²¹ V/m² where it is small.", "At Cu the asymmetry comes out as 0.00, with Vzz along c (towards a neighbouring Pb), and 63Cu's coupling and highest NQR line as 0.06 and 0.03 MHz. Only Vzz is given as a value, and it shows only that the gradient is near zero, since in a metal so small a one may be mostly the k-mesh's noise.", "The remaining notes are on the crystal's structure and ground state.", "The crystal lies 21 meV per atom above another structure of this formula, one built by analogy with a form of YAuPb, in space group F-43m."]}, "run_times": {"this_property": ["r²SCAN single point with electric field gradients, 2 runs (6 atoms): 29 s (1,764 k-points) and 47 s (3,564 k-points) on 4 vCPUs (AMD EPYC).", "r²SCAN single point (6 atoms, 847 k-points): 21 s on 4 vCPUs (AMD EPYC).", "Together these used 6.5 vCPU-minutes."]}}